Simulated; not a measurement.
{"formula": "Mo2BC", "space_group": "Cmcm", "property": "the elastic constants, and the bulk, shear and Young's moduli", "method": {"name": "small strains, starting from the crystal as relaxed in RPBE", "program": "our DFT code", "run_in": "RPBE", "as_run": ["Our DFT code strained the relaxed crystal, in RPBE."], "in_general": "The cell is strained slightly along each independent direction, its atoms are relaxed, and the elastic constants are read from the stresses, in the ground state's own method and magnetic order. The moduli are Hill's means for a dense polycrystal at 0 K. They say how a perfect crystal gives at first, and nothing of when it yields or breaks. Our DFT code, VASP or ABINIT gives the forces and stresses, and our own scripts fit the constants to them. Outside our DFT code they also relax the atoms, and they correct VASP's stress for its cutoff."}, "notes": ["Our DFT code strained the relaxed crystal, in RPBE."], "structure": {"cell": {"a": 3.119, "b": 17.555, "c": 3.082}, "sites": [["Mo", "4c", 0, 0.0719, 0.25], ["Mo", "4c", 0, 0.3144, 0.25], ["B", "4c", 0, 0.4719, 0.25], ["C", "4c", 0, 0.1911, 0.25]], "relaxed_in": "RPBE", "starting_structure": "a calculated one from the Materials Project"}, "values": {"bulk_modulus_in_GPa": 306, "shear_modulus_in_GPa": 181, "Young's_modulus_in_GPa": 454}, "notes_on_the_results": {"notes": ["Elastic constants in GPa (atoms relaxed under strains of about 2%, x along a and y in the plane of a and b): C₁₁ = 508, C₁₂ = 196, C₁₃ = 204, C₂₂ = 530, C₂₃ = 185, C₃₃ = 541, C₄₄ = 168, C₅₅ = 245, C₆₆ = 173.", "A polycrystal, by Hill's mean: bulk modulus 306 GPa, shear modulus 181 GPa, Young's modulus 454 GPa, Poisson's ratio 0.25."]}, "run_times": {"this_calculation": ["Our DFT code, RPBE relaxation in a fixed cell for the elastic constants, 6 runs (8 atoms, 22×22×22 k-mesh, 5 steps): 79 s to 2.8 min each on 16 vCPUs, summing to 10 min."]}}